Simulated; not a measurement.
{"material": "amorphous SiO₂/largely crystalline HfO₂ with an oxide layer of Lu, at 3.6×10¹⁴ cations/cm²", "family": "thinner and thicker dipole layers between amorphous silica and largely crystalline hafnia", "design": {"dopant": "Lu", "codopant": null, "share": 50, "cations": 4}, "added_cations_1e14_per_cm2": {"Lu": 3.63}, "method": "Learned potentials made this structure. NEP89 quenched the two films, and PET-MAD relaxed them, and then, with every mass set to 25 u, melted the middle of the stack at 5000 K, held it at 3200 K for 4.5 ps, cooled it to 1400 K in 9 ps and then to 100 K, and relaxed it. r²SCAN at 500 eV (PAW, Γ point, dipole correction) then relaxed it for up to 12 steps, towards 0.12 eV/Å. Atoms tagged 0 stayed where the potentials put them, and those tagged 2 moved as one body. The undoped stacks' and crystalline oxides' values were calculated beforehand in the DFT code, with the same PAW files. A threshold shift is the vacuum step of a blank, which is the same stack with a layer of HfO₂, less this stack's. The blank's layer has as many cations as this one. What HSE06 adds to the blank is taken from a blank with eight. No cell was tested for whether bonds still join the silica to the hafnia.", "check_against_measurements": "At this dose the method failed its check. With La, Al and Y, mean shifts from the blank were 0.165 V off, where predicting no shift gives 0.166, though the three came out in the measured order. From the stack with no layer, which wasn't the check's zero, they were 0.05 V off. The measured values were interpolated or scaled from other doses, and the other elements and quantities are unchecked at this one. No measured shift was compared for Lu.", "limits": "There is no silicon channel, gate metal or fixed charge, and the layer was put at the interface by hand. The potentials have no explicit long-range electrostatics. PET-MAD's energies favour large dipoles more than r²SCAN's do, so it probably exaggerates differences between layers. The slab's free faces can set its gap. The melt's height is fixed by an assumed volume for each oxide, which the added thickness mostly repeats.", "note": "This is one small glass. Its step scatters from glass to glass by 0.6 to 1.2 V, depending on the layer, so only the mean of many is a prediction. A state's shares are as the DFT code divides it among the atoms, and another division would give other shares.", "zero_of_the_shifts": "The blank only adds HfO₂ to HfO₂, which should shift nothing, yet its vacuum step lies 0.21 ± 0.05 V from that of the stack with no layer, for an unknown cause. So the zero of these shifts is unsure by about that much, and those from the blank were mostly more negative than the measured ones. This layer's mean shift is negative from the blank and positive from the stack with no layer, so the calculation doesn't show which way it moves a threshold.", "threshold_shift_of_all_cells_V": {"mean": -0.047, "standard_error": 0.087, "cells": 128, "mean_from_the_stack_with_no_layer": 0.166}, "r2SCAN": {"vacuum_step_hafnia_less_silica_eV": -1.773, "slab_gap_eV": 4.02, "highest_filled_state_shares": {"Si": 0.02, "O": 0.95, "Hf": 0.03, "Lu": 0.01}, "lowest_empty_state_shares": {"Si": 0.0, "O": 0.43, "Hf": 0.56, "Lu": 0.01}, "threshold_shift_V": 0.452, "largest_force_left_eV_per_angstrom": 0.066, "dopants": {"Lu": {"effective_coordination_number": 5.31, "oxygen_bond_angstrom": 2.218, "share_of_its_oxygens_on_Si": 0.39, "share_of_its_oxygens_on_Hf": 0.78}}, "Si_O_Si_bridges": 42, "oxygens_on_one_Si": 12, "O_O_bonds": 0}, "structure_from_the_learned_potentials": {"cell_angstrom": [10.5, 10.5, 28.0], "elements": "Si Si O O O O Si Si O Si Si Si O O Si O O O O O Si Si Si O Si Si O O Si Si O Si O O O O O Si Si O O O O O O O O O O O Si O Si O O O Si O O O Si O O O O O O O O Si Si O O O O O Hf Hf Hf O O O Hf O O O O O Hf O Hf O Hf O O O O Hf O O Hf O Hf Hf Hf O O Hf Hf O Hf O O O O O Hf O O O O O Hf Hf Hf O Hf O Hf O O O O O O Hf O O O O O Hf O Hf O O Lu O Lu O O Lu O Lu", "tags": "1110111010001000001010101001111100010000111001100100101001011110011001011121111112121222212121211222122211121122221211122121211222111122222211211111111111", "positions_angstrom": [[8.86, 10.094, 13.415], [8.182, 0.996, 9.419], [2.018, 5.771, 9.815], [2.651, 1.291, 7.447], [4.319, 7.902, 13.42], [9.559, 7.322, 12.423], [3.507, 9.179, 13.0], [8.625, 1.405, 6.337], [6.384, 3.989, 11.491], [2.862, 2.906, 7.377], [1.826, 6.92, 8.73], [10.411, 3.842, 6.288], [8.581, 3.842, 14.425], [6.499, 3.457, 7.611], [7.624, 4.631, 7.655], [4.256, 3.054, 6.456], [7.015, 5.874, 6.831], [8.949, 10.359, 5.915], [7.139, 6.721, 12.594], [7.37, 8.236, 5.789], [0.036, 0.443, 11.146], [3.783, 0.12, 7.484], [2.794, 4.425, 10.21], [3.461, 9.398, 6.453], [8.098, 7.823, 11.85], [7.291, 8.768, 8.995], [8.755, 1.414, 7.98], [6.543, 9.211, 14.854], [1.154, 2.672, 12.252], [7.762, 3.967, 10.581], [10.388, 2.003, 11.525], [5.013, 4.128, 12.291], [2.096, 7.242, 5.584], [6.136, 8.044, 8.105], [7.091, 1.838, 5.851], [1.24, 4.313, 16.78], [9.135, 4.276, 7.2], [0.604, 6.722, 6.071], [6.324, 7.329, 6.642], [3.176, 3.6, 8.836], [4.871, 0.354, 16.465], [10.288, 10.153, 12.564], [7.805, 2.374, 10.167], [7.843, 4.937, 9.218], [9.776, 2.42, 5.705], [7.661, 7.898, 10.299], [1.637, 8.332, 9.48], [1.421, 3.504, 6.87], [3.222, 7.095, 7.907], [8.875, 4.528, 11.585], [3.409, 7.758, 6.429], [8.639, 8.682, 8.036], [5.184, 4.003, 15.216], [4.869, 7.239, 5.92], [3.247, 9.221, 11.416], [10.0, 7.893, 5.806], [8.78, 8.806, 6.388], [1.404, 0.179, 10.317], [7.026, 10.352, 9.243], [4.334, 0.132, 13.424], [3.443, 1.542, 13.485], [5.277, 4.909, 13.787], [1.783, 3.628, 11.143], [5.224, 0.85, 7.26], [3.758, 9.966, 8.945], [0.886, 3.308, 13.682], [4.031, 4.826, 11.202], [0.204, 5.249, 5.451], [0.657, 6.54, 7.689], [2.546, 9.569, 10.009], [5.748, 2.313, 6.739], [9.302, 0.124, 10.187], [2.918, 1.532, 15.016], [3.806, 9.07, 18.023], [8.055, 2.539, 22.544], [6.385, 9.85, 18.818], [8.753, 5.493, 13.345], [5.078, 4.285, 18.397], [5.03, 7.572, 18.416], [2.431, 0.716, 17.541], [7.505, 0.719, 16.508], [2.805, 6.043, 22.538], [7.684, 5.891, 16.997], [10.496, 2.542, 22.487], [8.057, 0.909, 13.823], [8.057, 6.037, 22.539], [2.798, 9.542, 22.541], [10.45, 7.794, 20.53], [9.201, 7.791, 22.117], [8.926, 7.394, 17.596], [6.614, 9.538, 21.016], [6.441, 2.461, 18.879], [9.202, 0.788, 22.119], [3.978, 5.919, 18.344], [7.728, 4.285, 20.727], [2.176, 1.41, 12.512], [10.465, 5.757, 14.477], [3.948, 0.79, 22.117], [5.201, 0.789, 20.532], [7.73, 0.786, 20.731], [2.464, 2.676, 16.691], [5.201, 7.788, 20.53], [3.949, 7.792, 22.114], [3.951, 4.291, 22.118], [0.261, 7.901, 18.229], [1.154, 9.542, 18.968], [5.78, 2.577, 14.903], [1.365, 6.044, 21.011], [6.347, 0.698, 14.893], [6.566, 5.865, 18.858], [6.615, 6.038, 21.016], [7.729, 7.79, 20.729], [5.201, 4.289, 20.534], [10.452, 0.79, 20.531], [1.353, 2.64, 18.899], [10.498, 6.043, 22.484], [10.314, 3.772, 15.275], [9.3, 10.065, 18.008], [3.964, 2.621, 18.159], [2.479, 7.794, 20.722], [2.48, 0.793, 20.725], [2.19, 9.154, 13.984], [6.614, 2.536, 21.017], [7.816, 1.027, 18.413], [1.362, 9.543, 21.011], [0.834, 6.061, 18.859], [4.489, 0.536, 18.353], [10.493, 9.543, 22.486], [1.365, 2.542, 21.013], [2.804, 2.542, 22.542], [0.424, 1.94, 16.41], [1.117, 8.315, 16.433], [9.332, 2.274, 18.612], [7.884, 6.45, 15.11], [5.24, 9.538, 22.484], [9.202, 4.287, 22.114], [5.246, 2.538, 22.49], [5.247, 6.042, 22.49], [8.05, 9.539, 22.549], [2.48, 4.292, 20.727], [9.118, 4.515, 17.092], [0.065, 4.169, 18.422], [10.451, 4.288, 20.528], [0.4, 0.87, 18.24], [6.186, 7.507, 16.801], [3.706, 4.029, 15.81], [7.966, 9.026, 16.461], [6.038, 4.64, 16.501], [0.429, 7.871, 14.312], [4.296, 2.752, 12.801], [9.332, 9.215, 14.737], [2.839, 9.769, 16.059], [7.831, 9.3, 12.431], [6.004, 7.252, 14.356]]}, "structure_after_r2SCAN": {"cell_angstrom": [10.5, 10.5, 28.0], "elements": "Si Si O O O O Si Si O Si Si Si O O Si O O O O O Si Si Si O Si Si O O Si Si O Si O O O O O Si Si O O O O O O O O O O O Si O Si O O O Si O O O Si O O O O O O O O Si Si O O O O O Hf Hf Hf O O O Hf O O O O O Hf O Hf O Hf O O O O Hf O O Hf O Hf Hf Hf O O Hf Hf O Hf O O O O O Hf O O O O O Hf Hf Hf O Hf O Hf O O O O O O Hf O O O O O Hf O Hf O O Lu O Lu O O Lu O Lu", "tags": "1110111010001000001010101001111100010000111001100100101001011110011001011121111112121222212121211222122211121122221211122121211222111122222211211111111111", "positions_angstrom": [[8.986, 10.022, 13.346], [8.193, 0.987, 9.418], [2.03, 5.785, 9.827], [2.651, 1.291, 7.447], [4.476, 7.94, 13.398], [9.701, 7.296, 12.295], [3.652, 9.189, 12.91], [8.625, 1.405, 6.337], [6.478, 4.05, 11.474], [2.862, 2.906, 7.377], [1.826, 6.92, 8.73], [10.411, 3.842, 6.288], [8.826, 3.821, 14.329], [6.499, 3.457, 7.611], [7.624, 4.631, 7.655], [4.256, 3.054, 6.456], [7.015, 5.874, 6.831], [8.949, 10.359, 5.915], [7.289, 6.639, 12.506], [7.37, 8.236, 5.789], [0.09, 0.417, 11.112], [3.783, 0.12, 7.484], [2.832, 4.446, 10.189], [3.461, 9.398, 6.453], [8.216, 7.764, 11.769], [7.291, 8.768, 8.995], [8.755, 1.414, 7.98], [6.706, 9.247, 14.78], [1.294, 2.613, 12.196], [7.834, 3.958, 10.556], [10.468, 1.95, 11.585], [5.089, 4.174, 12.226], [2.096, 7.242, 5.584], [6.136, 8.044, 8.105], [7.091, 1.838, 5.851], [1.548, 4.307, 16.623], [9.135, 4.276, 7.2], [0.604, 6.722, 6.071], [6.324, 7.329, 6.642], [3.176, 3.6, 8.836], [5.085, 0.387, 16.329], [10.402, 10.04, 12.484], [7.818, 2.363, 10.162], [7.843, 4.937, 9.218], [9.776, 2.42, 5.705], [7.694, 7.87, 10.257], [1.617, 8.335, 9.467], [1.421, 3.504, 6.87], [3.222, 7.095, 7.907], [9.014, 4.471, 11.501], [3.409, 7.758, 6.429], [8.639, 8.682, 8.036], [5.47, 4.012, 15.124], [4.869, 7.239, 5.92], [3.317, 9.149, 11.347], [10.0, 7.893, 5.806], [8.78, 8.806, 6.388], [1.45, 0.185, 10.273], [7.026, 10.352, 9.243], [4.496, 0.135, 13.284], [3.607, 1.549, 13.356], [5.33, 4.946, 13.739], [1.838, 3.586, 11.071], [5.224, 0.85, 7.26], [3.758, 9.966, 8.945], [1.167, 3.302, 13.618], [4.082, 4.867, 11.158], [0.204, 5.249, 5.451], [0.657, 6.54, 7.689], [2.56, 9.55, 9.982], [5.748, 2.313, 6.739], [9.328, 0.135, 10.179], [3.171, 1.603, 14.903], [4.059, 9.016, 17.856], [8.335, 2.566, 22.356], [6.676, 9.886, 18.612], [8.952, 5.462, 13.244], [5.324, 4.208, 18.153], [5.257, 7.487, 18.262], [2.658, 0.674, 17.384], [7.708, 0.798, 16.347], [3.086, 6.071, 22.35], [7.97, 5.914, 16.86], [10.777, 2.569, 22.299], [8.234, 0.884, 13.672], [8.337, 6.065, 22.351], [3.079, 9.57, 22.353], [10.731, 7.822, 20.342], [9.482, 7.818, 21.928], [9.154, 7.449, 17.472], [6.895, 9.566, 20.828], [6.742, 2.566, 18.699], [9.483, 0.815, 21.931], [4.223, 5.866, 18.187], [8.008, 4.313, 20.539], [2.325, 1.356, 12.418], [10.691, 5.752, 14.33], [4.229, 0.817, 21.929], [5.481, 0.816, 20.344], [8.01, 0.814, 20.543], [2.728, 2.642, 16.62], [5.482, 7.815, 20.342], [4.229, 7.819, 21.926], [4.232, 4.318, 21.93], [0.507, 7.909, 18.06], [1.396, 9.544, 18.792], [5.982, 2.604, 14.666], [1.646, 6.071, 20.823], [6.537, 0.724, 14.747], [6.816, 5.896, 18.687], [6.895, 6.065, 20.828], [8.009, 7.817, 20.541], [5.481, 4.316, 20.346], [10.733, 0.817, 20.343], [1.633, 2.648, 18.717], [10.778, 6.07, 22.296], [10.563, 3.775, 15.166], [9.523, 10.131, 17.851], [4.21, 2.529, 18.141], [2.759, 7.821, 20.534], [2.76, 0.82, 20.537], [2.338, 9.205, 13.881], [6.894, 2.563, 20.829], [8.082, 1.117, 18.232], [1.643, 9.57, 20.823], [1.12, 6.091, 18.682], [4.733, 0.474, 18.217], [10.773, 9.57, 22.298], [1.646, 2.569, 20.825], [3.084, 2.57, 22.354], [0.673, 1.954, 16.271], [1.35, 8.289, 16.27], [9.612, 2.328, 18.457], [8.117, 6.464, 14.976], [5.52, 9.566, 22.296], [9.482, 4.314, 21.926], [5.526, 2.566, 22.302], [5.528, 6.07, 22.302], [8.331, 9.566, 22.361], [2.76, 4.319, 20.539], [9.42, 4.57, 16.955], [0.365, 4.198, 18.253], [10.732, 4.315, 20.34], [0.639, 0.878, 18.073], [6.393, 7.471, 16.632], [4.135, 4.014, 16.017], [8.095, 9.074, 16.425], [6.436, 4.587, 16.341], [0.588, 7.88, 14.167], [4.411, 2.766, 12.658], [9.468, 9.185, 14.682], [3.077, 9.715, 15.929], [7.927, 9.212, 12.408], [6.209, 7.28, 14.272]]}, "run_times": ["melt and quench of 2 cells with the learned potential PET-MAD, 64 runs (154 atoms): 1,735 to 4,875 s each on 4 vCPUs (AMD EPYC, Intel Xeon).", "r²SCAN relaxation, 128 runs (154 atoms): 93 to 988 s each on 16 vCPUs (AMD EPYC, Intel Xeon).", "HSE06 single point, 4 runs (154 atoms): 385 to 633 s each on 16 vCPUs (AMD EPYC, Intel Xeon)."]}